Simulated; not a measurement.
{"formula": "CsBeF3", "space_group": "Pnma", "property": "lattice thermal conductivity", "of": {"temperature_K": 600}, "method": {"name": "the phonons' Boltzmann equation by relaxation times, with three-phonon and isotope scattering, and wave-like tunnelling between branches, on forces from r²SCAN", "program": "The DFT code and phono3py 4.13, with our own scripts for the force constants", "known_error": "In our tests near 300 K, some in PBEsol, crystals that were too anharmonic for this method or had imaginary modes came out at 0.3 to 4 times the measured value."}, "notes": ["An element's sites are numbered in the order in which the structure lists them.", "Wavevectors q are in the reciprocal axes of the conventional cell.", "The remaining notes are on the crystal's structure and ground state.", "The gap of a halide in r²SCAN is typically 25 to 35% too narrow, by our tests."], "caution": "Some of these results are doubtful; see the notes after them.", "structure": {"cell": {"a": 4.823, "b": 6.047, "c": 12.523}, "sites": [["Cs", "4c", 0.2336, 0.25, 0.105], ["Be", "4c", 0.3192, 0.25, 0.8203], ["F", "4c", 0.1411, 0.25, 0.7135], ["F", "8d", 0.2366, 0.5392, 0.382]], "relaxed_in": "r²SCAN", "starting_structure": "a measured one from the Crystallography Open Database"}, "values": {"conductivity_W_per_m_K": null}, "ground_state": {"method": "r²SCAN", "program": "dft", "energy_above_hull_meV_per_atom": 0, "magnetic_order": "none"}, "notes_on_the_results": {"notes": ["The conductivity isn't settled, since the fitted force constants give imaginary phonons, among them a long sound wave of 0.8i cm⁻¹ at q = (0, 1/12, 0) (in the Brillouin zone of Pnma), moving the atoms mostly along c, with 67% of its kinetic energy on Cs and 29% on F (19% on F2), which may be the fit's error or a real instability.", "With the imaginary modes simply left out, phono3py gives 0.83 W/(m K) at 600 K, as a mean over directions, with principal values from 0.41 to 1.5. That is by relaxation times and tunnelling, and without four-phonon scattering. It may be far off, and counts as no value. In our test in DFT, five real crystals with modes of up to 110i cm⁻¹ came out at 0.3 to 1.9 times their measured conductivities.", "In its harmonic spectrum, by frozen waves, a mode at Γ or on the zone's boundary is too soft, beside the calculation's noise, to be sure of its frequency or that it's real."]}, "run_times": {"this_property": ["Drawing of randomly displaced supercells: 2 s on 4 vCPUs (AMD EPYC).", "r²SCAN single point, 60 runs: from 7 s (60 atoms, 4 k-points) to 20 s (100 atoms, 6 k-points) on 16 vCPUs, summing to 10 min.", "r²SCAN single point, 14 runs: from 11 s (60 atoms, 3 k-points) to 21 s (80 atoms, 2 k-points) on 4 vCPUs (AMD EPYC), summing to 4.0 min.", "r²SCAN DFPT permittivity and Born charges with their ground state (20 atoms, 24 k-points, further k-points of its own for the field's response): 12 s on 16 vCPUs (AMD EPYC).", "phono3py, harmonic phonons, after a fit of force constants to given forces (20 atoms, 297 q-points): 62 s on 16 vCPUs (Intel Xeon).", "phono3py, phonon Boltzmann transport by relaxation times with three-phonon scattering, after a fit of force constants to given forces (20 atoms, 297 q-points): 2.0 min on 16 vCPUs (AMD EPYC).", "Together these used 3.8 vCPU-hours."]}}